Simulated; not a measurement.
{"formula": "LaFe2Al9", "space_group": "I4_1/amd", "property": "relaxed structure and formation energy", "method": {"name": "r²SCAN", "program": "dft", "known_error": "On magnetic metals in our tests, it missed measured formation enthalpies by 0.08 eV per atom and volumes by 2% on average. Its competing phases and elements may have used any of our builds. Put on one zero, their energies agreed within 0.13 meV per atom in nine of ten, but about one magnetic run in fifty ended in another state."}, "notes": ["A learned potential took the relaxation's first steps, and DFT finished it. No distortion of lower symmetry was looked for, except any that an order of spins or orbitals brings, so the crystal may be unstable against one.", "The hull is built from a list of measured and predicted phases of these elements, in the same method. Most of those were relaxed by a learned potential and then loosely by DFT, which in a few left the potential's cell as it was.", "In our tests the cohesive energies of 22 transition metals missed by 0.4 eV per atom on average, and a compound carries its elements' errors in proportion.", "The states at the Fermi level are averaged over about 0.1 eV.", "A label such as Al1 counts that element's sites, in the structure's order.", "The formation energy is relative to double hcp La, ferromagnetic bcc Fe and fcc Al.", "r²SCAN puts the magnetic metals Cr, Fe and Co too low in energy beside many of their compounds, so one that has been made can seem unstable, most of all where that element is among its competing phases. In our tests, the formation energies of CoSb, Co₂P, Zr₂Co, HfCo₂, FeGe, FeSi and Cr₃Si lay about 0.1 to 0.2 eV per atom above measured ones, but those of Pt's alloys with Cr or Fe (CrPt₃, FePt, FePt₃ and Fe₃Pt) lay about as far below.", "A non-collinear magnetic order, of which none was calculated, may be lower.", "r²SCAN can give a metal moments that are too large, or that the real one lacks, and can choose the wrong order."], "caution": "Some of these results are doubtful; see the notes after them.", "values": {"formation_energy_eV_per_atom": -0.294, "energy_above_hull_meV_per_atom": 28, "cohesive_energy_eV_per_atom": 4.09, "band_gap_eV": 0.0, "states_at_fermi_level_per_eV_per_atom": 0.47, "unenhanced_sommerfeld_coefficient_mJ_per_K2_per_mol_of_atoms": 1.12, "density_g_per_cm3": 4.21, "volume_Å3_per_atom": 16.21, "magnetic_order": "antiferromagnetic", "kind_of_order_is_decided_in_this_method": true, "net_moment_μB_per_formula_unit": 0.0, "dimensions_of_bonding": 3, "is_polar": false, "nearest_neighbours_Å": {"Fe–Al": 2.53, "Al–Al": 2.62, "La–Al": 3.33}, "neighbours": {"La": "18 Al (8 at 3.33, 2 at 3.44 and 8 at 3.49 Å) and 4 Fe at 3.71 Å", "Fe": "10 Al (4 at 2.53, 4 at 2.54 and 2 at 2.79 Å) and 2 La at 3.71 Å", "Al1": "8 Al at 2.78 Å, 4 Fe at 2.79 Å and 2 La at 3.44 Å", "Al2": "2 Fe at 2.53 and 2.54 Å, 8 Al at 2.62 to 2.90 Å and 2 La at 3.33 and 3.49 Å"}, "lowest_mixture_of_other_formulas": [{"formula": "LaFe2Al8", "space_group": "Pbam", "share_of_atoms": 0.917, "formation_energy_eV_per_atom": -0.352, "structure_is_from": "the Materials Project"}, {"formula": "Al", "share_of_atoms": 0.083}], "energy_above_that_mixture_meV_per_atom": 28}, "structure": {"origin_choice": 2, "cell": {"a": 10.631, "c": 6.886}, "sites": [["La", "4a", 0, 0.75, 0.125], ["Fe", "8d", 0, 0, 0.5], ["Al", "4b", 0, 0.25, 0.375], ["Al", "32i", 0.1234, 0.0509, 0.1957]], "relaxed_in": "r²SCAN", "before_relaxation": {"source": "a calculated one from the Alexandria database", "space_group": "I4_1/amd", "origin_choice": 2, "cell": {"a": 10.648, "c": 6.854}, "sites": [["La", "4a", 0, 0.75, 0.125], ["Fe", "8d", 0, 0, 0.5], ["Al", "4b", 0, 0.25, 0.375], ["Al", "32i", 0.123, 0.0512, 0.1946]]}}, "notes_on_the_results": {"notes": ["Another structure of this formula, one from OQMD in space group P6/mmm, lies 5 meV per atom above the crystal, which counts as a tie, and its volume is about 7% larger.", "In its magnetic order, a distortion shifts atoms by up to 0.01 Å, which is averaged out in the structure that is given."]}, "run_times": {"relaxation_and_ground_state": ["The learned potential PET-OMat, first guess at the structure, which DFT may not use (24 atoms): 10 s on 4 vCPUs (AMD EPYC).", "r²SCAN single point, 3 runs (24 atoms): from 14 s (96 k-points, light settings) to 51 s (32 k-points, spin-polarised) on 4 vCPUs (Intel Xeon), summing to 96 s.", "r²SCAN single point, 22 runs (spin-polarised): from 7 s (24 atoms, 96 k-points, light settings) to 82 s (48 atoms, 108 k-points, light settings) on 16 vCPUs, summing to 9.1 min.", "r²SCAN relaxation, 5 runs (spin-polarised): from 16 s (24 atoms, 96 k-points, 5 steps) to 95 s (48 atoms, 54 k-points, 5 steps) on 16 vCPUs, summing to 3.1 min.", "r²SCAN single point with band energies (48 atoms, 128 k-points, bands at 60 k-points, spin-polarised): 79 s on 16 vCPUs (AMD EPYC).", "Together these used 3.7 vCPU-hours."]}}